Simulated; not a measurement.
{"formula": "YSbI6", "space_group": "C2", "property": "refractive index and optical absorption", "method": {"name": "r²SCAN with spin–orbit coupling, by independent particles, with the shift that would give HSE06's gap without the coupling, and without excitons, local fields or phonons", "program": "dft", "known_error": "In our tests it missed 15 measured gaps of compounds of Tl, Pb or Bi by 0.4 eV on average, mostly too low, and eight refractive indices were 4% too high."}, "notes": ["Each transition is smeared by 0.1 eV, which limits how well an onset is placed.", "Local fields would lower the index and the absorption most for light polarised perpendicular to its layers. In our tests on four layered semiconductors, that index less the one within the layers was 0.2 to 0.6 too high, so a large birefringence may be half the real one, and a small one many times too small or of the wrong sign.", "The onsets share the error of HSE06's gap. In our tests on 31 oxides and halides of Zn, Cd, Ga, In, Ge, Sn or Sb, HSE06's gap was nearly always narrower than the measured one, by 0.55 eV on average.", "The remaining notes are on the crystal's structure and ground state.", "The gap of a halide in r²SCAN+rVV10 is typically 25 to 35% too narrow, by our tests.", "With spin–orbit coupling a gap in r²SCAN+rVV10 is usually too narrow, so it needn't be nearer the real one than the gap without."], "structure": {"cell": {"a": 7.488, "b": 12.961, "c": 7.375, "beta": 109.59}, "sites": [["Y", "2a", 0, 0, 0], ["Sb", "2a", 0, 0.3333, 0], ["I", "4c", 0.2416, 0.1663, 0.2548], ["I", "4c", 0.2477, 0.3364, 0.7498], ["I", "4c", 0.248, 0.9967, 0.7494]], "relaxed_in": "r²SCAN+rVV10", "starting_structure": "a calculated one from the Open Quantum Materials Database"}, "values": {"refractive_index_at_long_wavelengths": 2.42, "electronic_permittivity": 5.84, "refractive_index_at_589_nm": 2.69, "refractive_index_at_589_nm_by_polarisation": {"perpendicular to the ab plane": 2.6, "along b": 2.72, "along a": 2.73}, "birefringence_at_long_wavelengths": 0.07, "birefringence_at_589_nm": 0.123, "abbe_number": 5.4, "onset_of_direct_absorption_at_1_per_μm_eV": 2.82, "onset_above_band_gap_eV": 0.05, "onset_of_direct_absorption_at_10_per_μm_eV": 2.93, "direct_absorption_at_589_nm_per_μm": 0, "efficiency_of_an_ideal_solar_cell_0.5_μm_thick_by_direct_absorption_percent": 6.6}, "ground_state": {"method": "r²SCAN+rVV10", "program": "dft", "energy_above_hull_meV_per_atom": 3, "magnetic_order": "none"}, "notes_on_the_results": {"notes": ["Every transition is moved up by 0.40 eV, which without the coupling would make the least direct gap 3.12 eV, as in HSE06. The coupling narrows r²SCAN's least direct gap by 0.29 eV, to 2.42 eV, which the shift makes 2.82 eV. It narrows r²SCAN's band gap by 0.24 eV, and the same change turns the 3.01 eV in HSE06 into 2.77 eV.", "The polarisations' onsets lie close together: their spread, from where one reaches 1 per μm to where all do, is 0.02 eV.", "Up to 10 eV, the mean ε₂, smoothed by 0.1 eV, has peaks of 8.8 at 3.6 eV, 8.1 at 4.5 eV and 4.5 at 9.0 eV.", "Sunlight (AM1.5G) offers 3.3 mA/cm² above the band gap of 2.77 eV, of which a film 500 nm thick on a mirror, with no reflection at its front, absorbs 2.9. With only the radiative loss of a perfect absorber with that gap, a film's efficiency would be 6.6%.", "Without the coupling, by the same functional and shift, absorption would reach 1 per μm at 3.12 eV, which is 0.11 eV above its band gap of 3.01 eV; the index at 589 nm would be 2.63; the Abbe number would be 6.8; a film's efficiency would be 3.2%."]}, "run_times": {"this_property": ["r²SCAN single point, 2 runs (8 atoms): 16 s (3×3×3 k-mesh) and 35 s (5×5×5 k-mesh) on 4 vCPUs (Intel Xeon).", "r²SCAN single point with band energies, 3 runs (8 atoms, 3×3×3 k-mesh): from 47 s (bands at 51 k-points) to 64 s (bands at 67 k-points) on 4 vCPUs (Intel Xeon), summing to 2.7 min.", "HSE06 single point with band energies (8 atoms, 3×3×3 k-mesh, bands at 9 k-points): 38 s on 16 vCPUs (Intel Xeon).", "r²SCAN+SOC single point with band energies (8 atoms, 3×3×3 k-mesh, with a search for the band edges over many further k-points): 24 s on 16 vCPUs (Intel Xeon).", "r²SCAN+SOC single point with independent-particle optics (8 atoms, 36 k-points, 972-point k-mesh for the optics, 252 bands): 8.8 min on 16 vCPUs (Intel Xeon).", "r²SCAN single point with independent-particle optics (8 atoms, 36 k-points, 972-point k-mesh for the optics, 126 bands): 98 s on 16 vCPUs (Intel Xeon).", "r²SCAN single point with independent-particle optics (8 atoms, 60 k-points, 30-point k-mesh for the optics, 126 bands, k·p interpolation between the k-points): 2.3 min on 4 vCPUs (Intel Xeon).", "Together these used 3.4 vCPU-hours."]}}